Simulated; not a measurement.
{"formula": "C8H21NO3Se", "space_group": "P-1", "property": "band gap", "method": {"name": "HSE06, without phonons or spin–orbit coupling, but for the values that name the coupling", "program": "dft", "known_error": "In our tests on crystals of molecules or rare-gas atoms, HSE06's gap was 2 to 4.6 eV narrower than our G₀W₀'s and 3.8 narrower than one measured band gap, though 0.3 above one edge of absorption."}, "notes": ["Coordinates of k are in the reciprocal axes of the conventional cell."], "values": {"band_gap_eV": 6.08, "gap_type": "indirect, but nearly direct", "valence_top_at": "zone-boundary point k = (0.5, 0.5, 0.5)", "conduction_bottom_at": "zone-boundary point k = (0.5, 0.5, 0)", "least_direct_gap_eV": 6.09, "least_direct_gap_at": "zone-boundary point k = (0.5, 0.5, 0)", "band_gap_with_spin_orbit_eV": 6.07}, "structure": {"cell": {"a": 7.646, "b": 8.821, "c": 8.913, "alpha": 81.64, "beta": 65.91, "gamma": 77.74}, "sites": [["C", "2i", 0.0391, 0.353, 0.3279], ["C", "2i", 0.1174, 0.6919, 0.7107], ["C", "2i", 0.2121, 0.0872, 0.3487], ["C", "2i", 0.31, 0.2341, 0.0786], ["C", "2i", 0.2983, 0.3866, 0.9776], ["C", "2i", 0.3348, 0.3219, 0.4785], ["C", "2i", 0.3784, 0.3178, 0.2975], ["C", "2i", 0.4013, 0.9755, 0.3151], ["H", "2i", 0.0055, 0.6517, 0.5388], ["H", "2i", 0.0668, 0.4699, 0.2774], ["H", "2i", 0.077, 0.6996, 0.8418], ["H", "2i", 0.1595, 0.8018, 0.6477], ["H", "2i", 0.1193, 0.0433, 0.3055], ["H", "2i", 0.1579, -0.0127, 0.8402], ["H", "2i", 0.1349, 0.1043, 0.4799], ["H", "2i", 0.1496, 0.4391, -0.0062], ["H", "2i", 0.196, 0.3944, 0.5425], ["H", "2i", 0.2288, 0.1553, 0.0605], ["H", "2i", 0.2446, 0.6008, 0.6688], ["H", "2i", 0.3341, 0.2073, 0.543], ["H", "2i", 0.3796, 0.3619, 0.8483], ["H", "2i", 0.3641, 0.8613, 0.3672], ["H", "2i", 0.3729, 0.4358, 0.2405], ["H", "2i", 0.3646, 0.4721, 1.0037], ["H", "2i", 0.4485, 0.3721, 0.4879], ["H", "2i", 0.4614, 0.1773, 0.0422], ["H", "2i", 0.4879, 0.9653, 0.184], ["H", "2i", 0.491, 0.0069, 0.3705], ["H", "2i", 0.4791, 0.7502, 0.7674], ["O", "2i", 0.1108, 0.0521, 0.7572], ["O", "2i", 0.1627, 0.7173, 0.2683], ["O", "2i", 0.2289, 0.8913, 0.9843], ["N", "2i", 0.2344, 0.2481, 0.2631], ["Se", "2i", 0.069, 0.7904, 0.1309]], "relaxed_in": "r²SCAN+rVV10", "starting_structure": "a measured one from the Crystallography Open Database"}, "ground_state": {"method": "r²SCAN+rVV10", "program": "dft", "energy_above_hull_meV_per_atom": 151, "band_gap_eV": 5.01, "magnetic_order": "none"}, "notes_on_the_results": {"notes": ["The gap with spin–orbit coupling is HSE06's, less the 0.01 eV that the coupling takes from the gap in r²SCAN on this structure.", "The remaining notes are on the crystal's structure and ground state.", "Its volume ends 6% smaller than in the measured structure from which it began. The calculation leaves out thermal and zero-point expansion."]}, "run_times": {"this_property": ["HSE06 single point with band energies (68 atoms, 12 k-points, bands at 8 k-points): 57 s on 16 vCPUs (Intel Xeon).", "r²SCAN single point, 2 runs (68 atoms): 7 s (3×3×3 k-mesh) and 10 s (80 k-points) on 16 vCPUs (AMD EPYC).", "r²SCAN single point with band energies, 2 runs (68 atoms, 3×3×3 k-mesh): 19 s (bands at 74 k-points) and 24 s (bands at 108 k-points) on 16 vCPUs (AMD EPYC).", "r²SCAN+SOC single point with band energies (68 atoms, 3×3×3 k-mesh, with a search for the band edges over many further k-points): 55 s on 16 vCPUs (Intel Xeon).", "Together these used 46 vCPU-minutes.", "Of these, the runs added for a study of the band edges with spin–orbit coupling (methods run: r²SCAN, r²SCAN+SOC) used 31 vCPU-minutes.", "A calculation may also rest on runs that weren't added for it."]}}